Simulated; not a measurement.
{"formula": "Rb5SmO4", "space_group": "Pmmn", "property": "relaxed structure and formation energy", "method": {"name": "r²SCAN+rVV10", "program": "our DFT code"}, "notes": ["A learned potential took the relaxation's first steps, and DFT finished it. No distortion of lower symmetry was looked for, except any that an order of spins or orbitals brings, so the crystal may be unstable against one.", "The hull is built from a list of measured and predicted phases of these elements, in the same method. Most of those were relaxed by a learned potential and then loosely by DFT, which in a few left the potential's cell as it was.", "A label such as Rb1 counts that element's sites, in the structure's order.", "The formation energy is relative to bcc Rb, rhombohedral Sm and O₂ molecules.", "Our list of phases has no other structure of this formula, so none was compared.", "Sm is calculated as trivalent, with its 4f electrons held in the core, so their moment and levels are left out. Its PAW file is pslibrary's, regenerated with an added f projector that was set by agreement with VASP.", "Holding 4f in the core leaves false steps in formation energy from one lanthanide to the next. In our tests against measurement, and relative to La₂O₃, the sesquioxides in plain r²SCAN are bound too weakly by 0.4 eV for each Pr, 0.25 for Nd and 0.1 for Sm, and too strongly by up to 0.1 for Tb to Er and 0.2 for Tm. Gd's and Lu's, with 4f in the valence, are 0.15 and 0.2 too weak on that scale. The steps are smaller in alloys. The energy above the hull mostly cancels these steps. A frozen 4f shell overstates the lanthanides' contraction. In our r²SCAN tests against measured cells, insulators' volumes were typically 2% too large with Pr or Nd and 1 to 2% too small with Dy to Tm, against 0.5% too large with Y, La or Lu. Sm's empty 4f level may really lie below the conduction band, and narrow the gap.", "The gap in r²SCAN+rVV10 is typically 20 to 30% too narrow, by our tests."], "values": {"formation_energy_eV_per_atom": -1.816, "energy_above_hull_meV_per_atom": 28, "band_gap_eV": 1.99, "gap_is_direct": true, "least_direct_gap_eV": 1.99, "density_g_per_cm3": 4.24, "volume_Å3_per_atom": 25.11, "magnetic_order_without_4f_moments": "none", "dimensions_of_bonding": 3, "is_polar": false, "nearest_neighbours_Å": {"Sm–O": 2.22, "Rb–O": 2.78}, "neighbours": {"Rb1": "4 O (2 at 2.79 and 2 at 2.93 Å) [RbO₄ tetrahedron, angles 104 to 126°]", "Rb2": "4 O (1 at 2.78, 2 at 2.85 and 1 at 2.95 Å) [RbO₄, with angles of 76 to 130°]", "Sm": "4 O (2 at 2.22 and 2 at 2.23 Å) [SmO₄ tetrahedron, angles 106 to 117°]", "O1": "1 Sm at 2.23 Å and 5 Rb (2 at 2.78, 2 at 2.85 and 1 at 2.93 Å)", "O2": "1 Sm at 2.22 Å and 5 Rb (1 at 2.79, 2 at 2.85 and 2 at 2.95 Å)"}, "shortest_distances_of_other_pairs_Å": {"Rb–Rb": 3.35, "Rb–Sm": 3.6}, "lowest_mixture_of_other_formulas": [{"formula": "Rb2O", "space_group": "Fm-3m", "share_of_atoms": 0.6, "formation_energy_eV_per_atom": -1.123, "structure_is_from": "the Materials Project"}, {"formula": "RbSmO2", "space_group": "R-3m", "share_of_atoms": 0.4, "formation_energy_eV_per_atom": -2.924, "structure_is_from": "the Materials Project"}], "energy_above_that_mixture_meV_per_atom": 28}, "structure": {"origin_choice": 2, "cell": {"a": 8.519, "b": 8.985, "c": 6.56}, "sites": [["Rb", "2a", 0.25, 0.25, 0.1707], ["Rb", "8g", 0.0143, 0.5608, 0.2594], ["Sm", "2b", 0.25, 0.75, 0.7848], ["O", "4e", 0.25, 0.5406, 0.9668], ["O", "4f", 0.5287, 0.25, 0.393]], "relaxed_in": "r²SCAN+rVV10", "before_relaxation": {"source": "a calculated one from the Alexandria database", "space_group": "Pmmn", "origin_choice": 2, "cell": {"a": 8.661, "b": 9.221, "c": 6.671}, "sites": [["Rb", "2a", 0.25, 0.25, 0.1784], ["Rb", "8g", 0.0129, 0.561, 0.2578], ["Sm", "2b", 0.25, 0.75, 0.7847], ["O", "4e", 0.25, 0.5441, 0.9661], ["O", "4f", 0.5307, 0.25, 0.3922]]}}, "notes_on_the_results": {"notes": ["The relaxed crystal is itself among the listed phases, one from Alexandria.", "No moments survive from a start with parallel spins.", "The band gap is direct, at Γ."], "on_the_method": {"known_error": "On compounds with a large volume per atom in our tests, it missed measured formation enthalpies by 0.06 eV per atom and volumes by 1.7% on average. Its competing phases and elements may have used any of our builds. Put on one zero, their energies agreed within 0.13 meV per atom in nine of ten, but about one magnetic run in fifty ended in another state."}}, "run_times": {"relaxation_and_ground_state": ["The learned potential PET-OMat, first guess at the structure, which DFT may not use (20 atoms): 7 s on 4 vCPUs (AMD EPYC).", "Our DFT code, r²SCAN+rVV10 single point (20 atoms, 24 k-points, spin-polarised): 60 s on 4 vCPUs (Intel Xeon).", "Our DFT code, r²SCAN+rVV10 single point (20 atoms, 72 k-points): 11 s on 16 vCPUs (Intel Xeon).", "Our DFT code, r²SCAN+rVV10 relaxation (20 atoms, 24 k-points, 5 steps): 15 s on 16 vCPUs (Intel Xeon).", "Our DFT code, r²SCAN+rVV10 single point with band energies (20 atoms, 24 k-points, bands at 57 k-points): 17 s on 16 vCPUs (Intel Xeon).", "Our DFT code, r²SCAN+rVV10 single point with band energies (20 atoms, 24 k-points, bands at 4 k-points): 28 s on 4 vCPUs (Intel Xeon).", "Together these used 18 vCPU-minutes."]}}